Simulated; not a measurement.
{"formula": "Cs2SrNb2O7", "space_group": "C2/m", "property": "orbital make-up of the electronic states", "method": {"name": "r²SCAN, with Löwdin's projections of the states", "program": "our DFT code", "known_error": "In our tests on 61 crystals, our DFT code and VASP agreed within 0.05 eV on a centre and 1 point on a share nine times in ten, but another choice of orbitals often changes a share by 10 to 60% of itself, and typically moves a centre by 0.1 eV, or by 0.3 for an early metal's d and 0.7 for a metal's p."}, "notes": ["Our DFT code projects the states on free atoms' orbitals, made orthogonal by Löwdin's method, and our own script averages over energy, so counts and shares are approximate.", "A shell's centre is the mean energy of the middle 80% of its filled states, over all its element's atoms, and its marks are the means around their 10% and 90% points. Its count includes its share of the bonds, so a formally empty shell has one too.", "What a shell has below the lowest energy that is counted, as in the 2s bands of N, O and F, is left out, so its count can be short.", "Energies are from the valence-band top, and states are counted down to −12 eV, or −17 for Cs 5p. A shell may have gaps between its marks, so its centre is a mean and needn't be a level. Weight in a distant band can pull a mark far out, and the centre too.", "The shares of the highest filled and the lowest empty state are means over any states that are degenerate with them. Those within 0.3 eV can differ, since a flatter band nearby can outweigh that state.", "The rest of the states lies in shells that aren't named, such as most elements' outer s, or in no orbital, as between the atoms. Most metals' empty p shells aren't projected on, so their neighbours' counts and shares take in part of that weight.", "The empty d shell of Sr is projected on for the shares, and not for the counts.", "The empty d shell of Cs isn't projected on, so the other atoms' shares take in part of that weight.", "The d shell of Sr is wide enough to take in part of the neighbours' states, so its weight in the filled states can be too high.", "These states are calculated without spin–orbit coupling, which would split Cs 5p.", "The remaining notes are on the crystal's structure and ground state.", "The gap in r²SCAN is typically 20 to 30% too narrow, by our tests."], "values": {"filled_shells": {"Cs 5p": {"electrons_per_atom": 5.9, "centre_eV": -7.24, "lower_mark_eV": -7.9, "upper_mark_eV": -6.0}, "Nb 4d": {"electrons_per_atom": 2.6, "centre_eV": -3.54, "lower_mark_eV": -5.1, "upper_mark_eV": -2.1}, "O 2p": {"electrons_per_atom": 5.0, "centre_eV": -2.11, "lower_mark_eV": -4.3, "upper_mark_eV": -0.6}}, "shares_within_0.3_eV_of_the_valence_band_top_percent": {"O 2p": 97, "Sr 4d": 1, "the rest": 2}, "shares_within_0.3_eV_of_the_conduction_band_bottom_percent": {"Nb 4d": 91, "O 2p": 7, "Sr 4d": 1, "the rest": 1}, "shares_of_the_highest_filled_state_percent": {"O 2p": 98, "the rest": 2}, "shares_of_the_lowest_empty_state_percent": {"Nb 4d": 92, "O 2p": 5, "Sr 4d": 3}}, "structure": {"cell": {"a": 5.715, "b": 5.71, "c": 12.297, "beta": 103.19}, "sites": [["Cs", "4i", 0.1918, 0, 0.3804], ["Sr", "2a", 0, 0, 0], ["Nb", "4i", 0.4019, 0, 0.8266], ["O", "2b", 0, 0.5, 0], ["O", "4i", 0.3389, 0, 0.6725], ["O", "8j", 0.1748, 0.2503, 0.8417]], "relaxed_in": "r²SCAN", "starting_structure": "a calculated one from the Alexandria database"}, "ground_state": {"method": "r²SCAN", "program": "our DFT code", "energy_above_hull_meV_per_atom": 0, "magnetic_order": "none"}, "notes_on_the_results": {"notes": ["The highest energy at which Cs 5p holds most of the states is −6.60 eV, and the next band begins 1.30 eV above that."]}, "run_times": {"this_property": ["Our DFT code, r²SCAN single point with density of states, 2 runs (12 atoms, 147 k-points, 980-point k-mesh for the density of states): 12 to 39 s each on 16 vCPUs.", "Of these, the runs added for the analysis of the shells (methods run: r²SCAN) used 3.2 vCPU-minutes.", "Of these, the runs added for the analysis of the band edges (methods run: r²SCAN) used 10 vCPU-minutes.", "A calculation may also rest on runs that weren't added for it."]}}